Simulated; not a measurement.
{"formula": "Ca3BiI3", "space_group": "Pm-3m", "property": "band gap", "method": {"name": "HSE06, without phonons or spin–orbit coupling, but for the values that name the coupling", "program": "dft", "known_error": "In our tests on 56 compounds of Tl, Pb or Bi, HSE06 without spin–orbit coupling missed the measured gap by 0.5 eV on average, and was usually too wide."}, "notes": ["The change that spin–orbit coupling makes to the gap is from HSE06 made self-consistent with it.", "In our tests on 16 gaps under 4 eV, HSE06 with the coupling was 0.2 eV narrower than measured on average, and it can be 1 eV narrower in an ionic crystal."], "caution": "The crystal's structure or ground state is in some doubt; see the notes after the results.", "structure": {"cell": {"a": 6.365}, "sites": [["Ca", "3c", 0, 0.5, 0.5], ["Bi", "1b", 0.5, 0.5, 0.5], ["I", "3d", 0.5, 0, 0]], "relaxed_in": "r²SCAN+rVV10", "starting_structure": "a calculated one, made by putting other elements into a structure from the Materials Project or the Crystallography Open Database and relaxing it with the learned potential PET-OMat"}, "values": {"band_gap_eV": 1.99, "gap_type": "direct", "valence_top_at": "Γ", "conduction_bottom_at": "Γ", "least_direct_gap_eV": 1.99, "band_gap_with_spin_orbit_eV": 1.47, "least_direct_gap_with_spin_orbit_eV": 1.47}, "ground_state": {"method": "r²SCAN+rVV10", "program": "dft", "energy_above_hull_meV_per_atom": 10, "band_gap_eV": 1.57, "band_gap_with_spin_orbit_eV": 1.08, "magnetic_order": "none"}, "notes_on_the_results": {"notes": ["The remaining notes are on the crystal's structure and ground state.", "The crystal lies 10 meV per atom above another structure of this formula, one built by analogy with a form of Ca₃PI₃, in space group I4_132."]}, "run_times": {"this_property": ["HSE06 single point, 2 runs (7 atoms): 7 s (3×3×3 k-mesh) and 8 s (32 k-points) on 16 vCPUs (Intel Xeon).", "HSE06+SOC single point (7 atoms, 3×3×3 k-mesh): 21 s on 16 vCPUs (AMD EPYC).", "Together these used 9.6 vCPU-minutes."]}}